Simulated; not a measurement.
{"material": "amorphous Hf₄₆Al₂₅Zr₁₇Si₁₂ oxide", "nominal_atomic_percent": {"Al": 8.7, "Hf": 16.0, "O": 65.22, "Si": 4.17, "Zr": 5.91}, "how_its_cells_were_made": "The learned potential PET-MAD-S 1.6 cooled 6 melts of about 100 atoms (starting temperature 4000 to 4500 K) at 89 to 98 K/ps, with its pressure corrected to DFT's, to 45% of their starting temperature, and then to 300 K in a few ps. VASP, in r²SCAN+rVV10 without spin, then relaxed each glass's atoms and volume at 0 K. Springs kept the hot anions from pairing. So fast a quench leaves more disorder than a real glass has, and the composition may really crystallise or unmix.", "cell": "Number 2 of 6. One cell's values scatter about the glass's.", "atoms_in_the_cell": {"Al": 10, "Hf": 16, "O": 67, "Si": 4, "Zr": 6}, "structure": {"method": "A learned potential's quench, last relaxed in r²SCAN+rVV10 by our DFT code.", "cubic_cell_side_angstrom": 10.732, "positions_angstrom": {"Al": [[4.36, 10.12, 10.12], [0.14, 2.72, 0.27], [0.64, 8.25, 8.34], [1.22, 7.79, 0.57], [6.45, 7.93, 8.79], [9.9, 5.62, 0.06], [3.05, 0.98, 4.56], [7.88, 5.17, 4.89], [1.28, 3.62, 3.81], [2.89, 9.6, 2.29]], "Hf": [[9.17, 1.79, 4.73], [0.15, 9.65, 5.53], [2.03, 6.75, 3.9], [8.87, 10.32, 2.35], [6.08, 2.59, 5.14], [2.31, 5.27, 0.58], [5.07, 5.66, 6.11], [8.67, 3.54, 2.15], [7.34, 3.22, 7.97], [0.48, 5.8, 6.58], [6.48, 0.11, 7.3], [0.83, 10.72, 10.67], [3.5, 7.17, 8.75], [7.0, 8.55, 4.45], [5.09, 7.31, 0.98], [5.57, 0.06, 2.4]], "O": [[10.69, 1.49, 9.51], [3.62, 4.63, 6.95], [4.75, 0.78, 0.44], [9.59, 10.32, 0.46], [1.73, 6.89, 7.83], [10.4, 0.91, 6.11], [8.3, 1.33, 8.2], [9.06, 3.16, 6.61], [3.43, 5.29, 9.56], [8.73, 5.06, 9.6], [6.01, 9.22, 6.14], [8.8, 8.29, 3.13], [6.76, 4.38, 6.29], [10.1, 7.3, 7.68], [1.89, 1.88, 7.47], [4.31, 0.59, 5.77], [4.36, 9.26, 1.29], [3.46, 0.33, 2.98], [3.96, 2.39, 9.21], [1.43, 9.39, 1.42], [1.3, 5.06, 4.88], [7.21, 9.65, 8.79], [7.58, 7.12, 7.77], [10.32, 4.28, 1.16], [6.54, 6.71, 10.31], [0.77, 9.76, 7.49], [0.73, 6.23, 10.41], [7.74, 3.46, 4.19], [4.81, 0.01, 8.44], [8.56, 5.59, 3.19], [2.66, 2.61, 4.24], [4.16, 5.76, 1.81], [7.4, 1.08, 5.51], [10.09, 10.62, 3.94], [1.39, 6.74, 2.04], [9.1, 6.9, 0.93], [3.34, 8.84, 7.28], [2.21, 4.23, 2.41], [8.58, 1.58, 2.75], [5.89, 2.18, 7.16], [7.29, 4.55, 1.01], [5.18, 9.08, 3.71], [7.22, 10.31, 3.49], [9.0, 2.38, 0.38], [6.54, 2.05, 9.86], [5.41, 1.94, 3.29], [1.54, 3.64, 10.28], [4.96, 8.46, 9.75], [0.52, 8.71, 9.96], [2.66, 8.6, 3.66], [4.99, 4.3, 4.42], [5.17, 6.87, 7.75], [6.7, 7.36, 2.24], [7.12, 10.63, 1.03], [2.96, 7.38, 0.07], [2.1, 10.42, 5.37], [8.81, 8.68, 5.85], [6.75, 6.59, 4.99], [0.78, 7.64, 5.23], [3.77, 6.89, 5.12], [0.67, 4.15, 7.64], [10.36, 3.16, 3.76], [6.3, 4.47, 9.13], [9.18, 5.94, 5.93], [0.92, 1.46, 1.22], [4.67, 3.31, 0.84], [2.64, 10.41, 9.66]], "Si": [[7.21, 5.18, 10.24], [8.76, 7.33, 6.78], [5.01, 2.23, 10.42], [8.31, 6.95, 2.31]], "Zr": [[10.52, 2.17, 7.61], [4.16, 3.65, 2.73], [8.18, 0.74, 10.19], [2.9, 0.13, 7.62], [3.92, 9.0, 5.33], [2.68, 3.67, 8.44]]}}, "density": {"method": "The volume that VASP's r²SCAN+rVV10 gave after the learned potential's quench.", "known_error": "It was 4% from the measured density (root mean square) in 45 oxide glasses and dense films.", "g_per_cm3": 6.52}, "thermal_conductivity": {"method": "Calculated by the harmonic theory of Allen and Feldman, in r²SCAN+rVV10 without spin, by our plane-wave PAW DFT code. That relaxed the cell's atoms again at its volume, to 0.003 eV/Å, and found its force constants by perturbation theory, at 500 eV and Γ. They were interpolated to 4×4×4 wavevectors, with the long-ranged forces of the Born charges. A mode's diffusivity sums its couplings to the others by the heat flux, and we gave that sum's delta function a Gaussian's standard deviation of 1.2 meV, which is four spacings of the lower half of the modes. The modes have Bose–Einstein statistics, and the structure is frozen at every temperature. Anharmonicity, the long free paths of sound waves, any electrons' heat and a film's interfaces are left out.", "known_error": "It usually reads low, and it failed its check on films. For about 55 bulk oxide glasses at room temperature, it gave a median 0.8 of the measured value, and 0.65 to 1.1 for eight in ten. About a quarter of those were measured as diffusivities, which we multiplied by our own heat capacities. For 19 oxide and nitride films the median was 0.8 too, but that range was 0.5 to 1.6, and it predicted the changes between one laboratory's films no better than assuming none. In–Zn and In–Ga–Zn oxides read 0.45 to 0.75, and no oxide of Hf or Zr could be checked. Other temperatures are nearly unchecked, and the cold values can be much lower still, as Si₃N₄'s was at 100 K.", "at_300_k_w_per_m_k": 0.83, "along_x_y_and_z_at_300_k_w_per_m_k": [0.796, 0.866, 0.828], "by_temperature_w_per_m_k": {"100 K": 0.382, "150 K": 0.544, "200 K": 0.669, "250 K": 0.762, "300 K": 0.83, "400 K": 0.918, "500 K": 0.968, "600 K": 0.999}}, "dielectric_response": {"method": "Perturbation theory in r²SCAN+rVV10 by our DFT code, on a shifted 2×2×2 mesh, with the ions' part from the harmonic modes at Γ. One soft mode can dominate that part in a cell.", "known_error": "These weren't themselves checked against measurements. In 356 oxide cells both constants were a median 2% above those of a method in VASP, whose static constant erred by about 25% against measured oxides. That one was 1.6 to 1.8 times too high for five of nine films with much La or Zr, and only 0.4 to 0.6 of the four highest measured constants, those of Nb₂O₅, SrTa₂O₆, LaLuO₃ and a bismuth borate.", "electronic_dielectric_constant": 3.83, "static_dielectric_constant": 15.5, "mean_born_charges_e": {"Al": 2.96, "Hf": 4.83, "O": -2.25, "Si": 3.52, "Zr": 4.96}}, "run_times": ["r²SCAN+rVV10 relaxation, perturbation theory with a field and Allen–Feldman sums in our DFT code (103 atoms): 689 s on 16 vCPUs (AMD EPYC)."]}